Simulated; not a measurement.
{"formula": "CsSbCl4", "space_group": "C2/m", "property": "effective masses", "method": {"name": "r²SCAN+rVV10 without spin–orbit coupling or phonons, as the bare bands' conductivity masses, averaged over each edge's carriers at 300 K", "program": "The DFT code and BoltzTraP2 26.3.1", "known_error": "In our tests against HSE06 with spin–orbit coupling, r²SCAN's mean masses were 8% off for the electrons of 12 semiconductors and 13% off for the holes of nine, which were mostly too light."}, "notes": ["A carrier's mass is the harmonic mean over directions.", "The distance to the next band is the least at one k-point, among the states within 0.1 eV of the edge.", "Spin–orbit coupling on its heavy atoms can change the masses markedly.", "Values are capped at 50 mₑ. A heavier mass is only rough, and the interpolation's noise can make it far too light.", "Coordinates of k are in the reciprocal axes of the conventional cell.", "The remaining notes are on the crystal's structure and ground state.", "The gap of a halide in r²SCAN+rVV10 is typically 25 to 35% too narrow, by our tests.", "With spin–orbit coupling a gap in r²SCAN+rVV10 is usually too narrow, so it needn't be nearer the real one than the gap without."], "values": {"electron_mass_mₑ": 1.7, "electron_masses_by_direction_mₑ": {"along b": 0.78, "at 21° from the normal to the ab plane": 2.3, "at 6° from [10−1]": 11}, "electron_density_of_states_mass_mₑ": 3.6, "effective_density_of_conduction_states_at_300_K_per_cm3": 1.7e+20, "conduction_bottom_at": "near k = (0.31, 0, 0.27)", "distance_to_the_next_conduction_band_eV": 0.0, "hole_mass_mₑ": 2.5, "hole_masses_by_direction_mₑ": {"along b": 0.9, "along a": 17, "normal to the ab plane": "over 50"}, "hole_density_of_states_mass_mₑ": 7.3, "effective_density_of_valence_states_at_300_K_per_cm3": 4.9e+20, "valence_top_at": "near k = (0.04, 0.47, −0.03)", "distance_to_the_next_valence_band_eV": 0.05}, "structure": {"cell": {"a": 12.369, "b": 7.308, "c": 8.882, "beta": 115.18}, "sites": [["Cs", "4i", 0.1146, 0, 0.3674], ["Sb", "4i", 0.3856, 0, 0.1093], ["Cl", "4g", 0, 0.2398, 0], ["Cl", "4i", 0.4238, 0, 0.6488], ["Cl", "8j", 0.1775, 0.2454, 0.7525]], "relaxed_in": "r²SCAN+rVV10", "starting_structure": "a calculated one from the Alexandria database"}, "ground_state": {"method": "r²SCAN+rVV10", "program": "dft", "energy_above_hull_meV_per_atom": 8, "magnetic_order": "none"}, "notes_on_the_results": {"notes": ["The conduction band comes within 0.02 eV of its bottom at the zone-boundary point k = (0, 0, 0.5) too.", "Holes, whose edge lies at a point near k = (0.04, 0.47, −0.03): 0.90 mₑ along b, 17.2 along a and 120 normal to the ab plane, with a harmonic mean of 2.55. Their density-of-states mass, with all bands and valleys, is 7.28 mₑ. At the edge's own wavevector, the next band lies 0.13 eV lower. Among the states within 0.1 eV of the edge, that vertical distance falls to about 0.05 eV."]}, "run_times": {"this_property": ["r²SCAN+rVV10 single point with band energies, 5 runs (12 atoms, 24 k-points): from 9 s (bands at 284 k-points) to 25 s (bands at 261 k-points) on 16 vCPUs, summing to 87 s.", "r²SCAN+rVV10 single point with band energies (12 atoms, 24 k-points, bands at 2 k-points): 10 s on 4 vCPUs (Intel Xeon).", "BoltzTraP2, band interpolation and Boltzmann transport (12 atoms, 5 bands, 551 irreducible k-points): 5 s on 4 vCPUs (AMD EPYC).", "Together these used 24 vCPU-minutes."]}}